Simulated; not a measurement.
{"formula": "Mn(NH3)2I2", "space_group": "C2/m", "property": "Bader charges", "method": {"name": "r²SCAN+U+rVV10 (U = 1.7 eV on Mn), with Bader's analysis of the density", "program": "our DFT code", "known_error": "In our tests on over 100 crystals, our DFT code's and VASP's mean charges of an element differed by 0.01 e in the median, and by about 0.3 e at most, in perchlorates, where our DFT code's match a calculation with all the electrons."}, "notes": ["A Bader charge is not an oxidation state: in a salt it's usually smaller, and in an alloy it also counts how the atoms share the space.", "Our own script averages the atoms' charges, and gives any maximum of the density on a bond between two like atoms of a non-metal or metalloid to those atoms.", "The values leave out spin–orbit coupling.", "The remaining notes are on the crystal's structure and ground state.", "In our tests on oxides, the gap in r²SCAN with a U missed measured ones by 0.5 eV on average, and was about as often too wide as too narrow.", "r²SCAN+U+rVV10 can choose the wrong magnetic order, or give one to a crystal that really has none."], "values": {"mean_charges_e": {"Mn": 1.34, "N": -1.22, "H": 0.41, "I": -0.69}, "mean_basin_volumes_Å3": {"Mn": 12.7, "N": 16.3, "H": 4.1, "I": 48.1}}, "structure": {"cell": {"a": 8.906, "b": 8.717, "c": 4.28, "beta": 90.82}, "sites": [["Mn", "2a", 0, 0, 0], ["N", "4i", 0.2437, 0, 0.0027], ["H", "4i", 0.2883, 0, 0.785], ["H", "8j", 0.2117, 0.4068, 0.8854], ["I", "4h", 0, 0.239, 0.5]], "relaxed_in": "r²SCAN+U+rVV10 (U = 1.7 eV on Mn)", "starting_structure": "a guess, made by putting other elements into another crystal's structure, and relaxing or resizing it with learned potentials"}, "ground_state": {"method": "r²SCAN+U+rVV10", "program": "our DFT code", "energy_above_hull_meV_per_atom": 0, "magnetic_order": "antiferromagnetic"}, "notes_on_the_results": {"notes": ["The remaining notes are on the crystal's structure and ground state.", "The crystal's relaxation began in space group C2 with 11 atoms in the primitive cell, and ended within 0.03 Å of the higher symmetry of space group C2/m."]}, "run_times": {"this_property": ["Our DFT code, r²SCAN+U+rVV10 single point with Bader charges (22 atoms, 108 k-points, spin-polarised): 24 s on 16 vCPUs (Intel Xeon)."]}}